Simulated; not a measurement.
{"guest": "O", "face": "NiAl(110)", "about": "O on the face and between the atoms under it. That bears on whether it gathers at the face of a growing film of NiAl, or is buried in it. The face was cut from the crystal with a = 2.88 Å, with Al and Ni outermost.", "coverage": "1 O atom in the cell, or 1.4 on each nm²", "method": "Plane-wave PAW DFT in VASP 6.6.1, with its usual datasets at 450 eV. rev-vdW-DF2 made the structures, from the proposals of the learned potential PET-MAD. RPBE, BEEF-vdW and r²SCAN+rVV10 are single points on those, with all lengths scaled to each one's own lattice. The face is an ideal one, in a small cell with no other defect, and energies are electronic unless they say otherwise. The slab is Al36Ni36, 10.3 Å thick with its lowest 24 atoms held, in a cell of 0.70 nm² by 23.7 Å. Its k-mesh is 3×3 for structures and 4×4 shifted for energies, which are extrapolated from a Gaussian smearing of 0.2 eV, and have a dipole correction. The slab's runs have no spin, and each state was tested for a magnet from one start in rev-vdW-DF2. Against rev-vdW-DF2's, lengths are +1.3% in RPBE, +0.7% in BEEF-vdW, -0.7% in r²SCAN+rVV10. A depth is measured from the surface that a ball of radius 4 Å traces as it rolls over the film's nuclei. An atom is on the face where that is negative, shallow down to 2.15 Å, and deep from there to 4.3 Å.", "search": "PET-MAD relaxed 158 starts of the atom, on the face and under it, and found 10 minima that leave the other atoms on their sites. DFT relaxed the lowest few of each zone, and also started in up to three shallow holes where PET-MAD has no minimum. A zone's state is the lowest that ended there. Any structure in which whole planes of the film had slid was set aside, even if lower, since these values are for the unfaulted film. PET-MAD then tried 0 bands between near minima, and 0 pushes of the atom. A top is the highest saddle that DFT converged on the lowest route that was found between two states, and was followed down on both sides. A route may begin at any site on the face whose depth is less than −0.8 Å, since moves along the face are taken to be easier. A lower state or route may exist, and a hop this near the face needn't have the bulk's barrier.", "known_errors": ["Our check against measurements, mostly quoted ones, had only lone atoms in pure metals, with no halogen and only two on a lattice site. It added the interstitials' zero-point energies. For the deepest H's energy against the enthalpy of solution in the bulk, in 14 cases (H), rev-vdW-DF2 was off by a mean 0.11 eV (24% of their mean size), and by 21% in the changes between them, which met our mark. The first figure is 42% in RPBE, 52% in BEEF-vdW and 23% in r²SCAN+rVV10. For the face's state against the deepest, beside the enthalpy of segregation, in 15 cases (C, S, Si and H), rev-vdW-DF2 was off by a mean 0.29 eV (23% of their mean size), and by 56% in the changes between them, which missed our mark. The first figure is 25% in RPBE, 25% in BEEF-vdW and 30% in r²SCAN+rVV10. Those on a lattice site were off by 0.70 eV (50%) and 0.75 eV (79%), against measurements that we had marked beforehand as weak.", "For the barriers against measured ones, most of which are of diffusion in the bulk and were set beside the inner hop's, in 15 cases (C, H, N and O), rev-vdW-DF2 was off by a mean 0.24 eV (18% of their mean size), and by 34% in the changes between them, which missed our mark. The first figure is 17% in RPBE, 19% in BEEF-vdW and 19% in r²SCAN+rVV10.", "In random samples, the differences between a case's states and tops moved by a mean 0.01 eV (1% of their mean size) and at most 0.10 eV, in 174 cases, with two more k-points each way in rev-vdW-DF2. Lone atoms' formation energies then moved by a mean 0.01 eV (1% of their mean size) and at most 0.14 eV, in 171 cases. The Bader charges' grid wasn't tested.", "Our DFT code, a second code with its own datasets, differed on the energies between states and tops by a mean 0.02 eV (1% of their mean size) and at most 0.14 eV, in 122 cases, and in r²SCAN+rVV10 by a mean 0.02 eV (1% of their mean size) and at most 0.15 eV, in 122 cases. It didn't repeat the formation energies.", "On lattice sites, a larger slab moved those differences in rev-vdW-DF2 by a mean 0.11 eV (13% of their mean size) and at most 0.53 eV, in 18 cases, and the formation energies by a mean 0.09 eV (5% of their mean size) and at most 0.59 eV, in 20 cases.", "Between the atoms, a larger slab moved those differences in rev-vdW-DF2 by a mean 0.08 eV (4% of their mean size) and at most 0.37 eV, in 9 cases, and the formation energies by a mean 0.05 eV (4% of their mean size) and at most 0.20 eV, in 9 cases.", "With three times the starts, on the same potential, 1 of 119 states and 1 of 15 tops were new or over 0.05 eV lower."], "states": {"on the face": {"formation_energy_eV": {"from": "H2O less H2, in the gas", "rev-vdW-DF2": -0.84, "RPBE": -0.45, "BEEF-vdW": -0.75, "r²SCAN+rVV10": -0.86, "range": "0.41 eV, 57% of their mean size", "signs": "agree"}, "in_rev-vdW-DF2": {"depth_Å": -1.27, "height_over_the_clean_face's_outermost_atoms_Å": 1.0, "nearest_neighbours_Å": {"Al": [1.81, 1.81], "Ni": [1.99]}, "bader_charge_e": -1.48, "largest_move_of_a_film_atom_Å": 0.16, "strain_energy_of_the_film_without_its_guests_on_the_structures_mesh_eV": 0.17, "wavenumbers_cm-1": "295 447 507", "it_and_its_neighbours_Å": "O 0.00 0.00 1.00; Al 1.03 -1.17 0.08; Al 0.05 1.56 0.08; Ni -1.53 -0.55 -0.16"}}, "shallow": {"formation_energy_eV": {"from": "H2O less H2, in the gas", "rev-vdW-DF2": 1.26, "RPBE": 1.85, "BEEF-vdW": 1.53, "r²SCAN+rVV10": 1.54, "range": "0.59 eV, 38% of their mean size", "signs": "agree"}, "energy_over_that_on_the_face_eV": {"rev-vdW-DF2": 2.1, "RPBE": 2.3, "BEEF-vdW": 2.29, "r²SCAN+rVV10": 2.4, "range": "0.30 eV, 13% of their mean size", "signs": "agree"}, "in_rev-vdW-DF2": {"depth_Å": 1.44, "height_over_the_clean_face's_outermost_atoms_Å": -1.49, "nearest_neighbours_Å": {"Al": [1.82, 1.84], "Ni": [1.94, 1.94]}, "bader_charge_e": -1.48, "largest_move_of_a_film_atom_Å": 0.32, "strain_energy_of_the_film_without_its_guests_on_the_structures_mesh_eV": 1.0, "wavenumbers_cm-1": "327 463 537", "it_and_its_neighbours_Å": "O 0.00 0.00 -1.49; Al 1.63 0.54 -2.08; Al -0.40 -0.15 0.31; Ni -1.05 1.48 -2.16; Ni 0.13 -1.81 -2.17"}}, "deep": {"formation_energy_eV": {"from": "H2O less H2, in the gas", "rev-vdW-DF2": 1.16, "RPBE": 1.8, "BEEF-vdW": 1.5, "r²SCAN+rVV10": 1.41, "range": "0.64 eV, 44% of their mean size", "signs": "agree"}, "energy_over_that_on_the_face_eV": {"rev-vdW-DF2": 2.0, "RPBE": 2.25, "BEEF-vdW": 2.26, "r²SCAN+rVV10": 2.27, "range": "0.27 eV, 12% of their mean size", "signs": "agree"}, "in_rev-vdW-DF2": {"depth_Å": 2.35, "height_over_the_clean_face's_outermost_atoms_Å": -2.38, "nearest_neighbours_Å": {"Al": [1.86, 1.96, 2.01], "Ni": [1.93, 1.94]}, "bader_charge_e": -1.59, "largest_move_of_a_film_atom_Å": 0.5, "strain_energy_of_the_film_without_its_guests_on_the_structures_mesh_eV": 1.16, "wavenumbers_cm-1": "247 419 517", "it_and_its_neighbours_Å": "O 0.00 0.00 -2.38; Al 0.02 0.01 -4.25; Ni 0.67 -1.75 -1.90; Ni -0.59 1.78 -1.89; Al -1.84 -0.63 -2.09; Al 1.88 0.65 -2.09"}}}, "run_times": ["rev-vdW-DF2 single points on a crystal at several volumes in VASP (2 atoms): 381 s on 16 vCPUs (AMD EPYC).", "RPBE single points on a crystal at several volumes in VASP (2 atoms): 28 s on 16 vCPUs (AMD EPYC).", "BEEF-vdW single points on a crystal at several volumes in VASP (2 atoms): 385 s on 16 vCPUs (AMD EPYC).", "r²SCAN+rVV10 single points on a crystal at several volumes in VASP (2 atoms): 86 s on 16 vCPUs (AMD EPYC).", "a search with the learned potential PET-MAD, 4 runs (72 to 73 atoms): 18 to 198 s each on 16 vCPUs (AMD EPYC, Intel Xeon).", "rev-vdW-DF2 relaxation of a slab in VASP, with the learned potential PET-MAD choosing the steps, 13 runs (72 to 73 atoms): 600 to 2,827 s each on 16 vCPUs (AMD EPYC, Intel Xeon).", "rev-vdW-DF2 single point on a slab in VASP, with Bader's charges by critic2, 6 runs (72 to 73 atoms): 435 to 756 s each on 16 vCPUs (AMD EPYC, Intel Xeon).", "RPBE, BEEF-vdW and r²SCAN+rVV10 single points on a slab in VASP, 6 runs (72 to 73 atoms): 1,845 to 4,477 s each on 16 vCPUs (AMD EPYC, Intel Xeon).", "rev-vdW-DF2 test for spin in VASP (72 atoms): 1,270 s on 16 vCPUs (AMD EPYC).", "rev-vdW-DF2 test for spin, force constants of a guest, and single point without it in VASP, 5 runs (73 atoms): 2,328 to 3,911 s each on 16 vCPUs (AMD EPYC, Intel Xeon).", "rev-vdW-DF2 band between two minima in VASP, with the learned potential PET-MAD choosing the steps, 2 runs (73 atoms): 2,430 to 9,540 s each on 32 vCPUs (AMD EPYC, Intel Xeon).", "rev-vdW-DF2 relaxation of a molecule, and its single points in four functionals, in VASP, 2 runs (2 to 3 atoms): 132 to 209 s each on 16 vCPUs (AMD EPYC)."]}